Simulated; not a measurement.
{"reaction": "Ti(NH2)4 → Ti(NH2)3 + NH2", "what": "Loss of NH2 from tetraamidotitanium as a radical, in the gas", "ligands": {"NH2": "amido"}, "about": "Each species is calculated as one uncharged molecule in vacuum, in its lowest form found, whatever its form in a real solid, liquid or vapour. Molecules are chosen to fill series, and some have never been made.", "series": ["Loss of NH2 from M(NH2)4 as a radical, in the gas", "Loss of X from Ti(NH2)3X as a radical, in the gas", "Loss of X from TiX4 as a radical, in the gas", "Loss of NH2 from Ti(NH2)3Z as a radical, in the gas", "Loss of NH2 from Ti(NH2)Z3 as a radical, in the gas", "Loss of NH2 from Ti(NH2)ₙ(NMe2)₄₋ₙ as a radical, in the gas", "Loss of NH2 from Ti(NH2)ₙCl₄₋ₙ as a radical, in the gas", "Loss of NH2 from Ti(NH2)ₙCp₄₋ₙ as a radical, in the gas"], "method": {"program": "The DFT code, in Gaussian basis sets, with all electrons and scalar relativity (X2C).", "structures": "Shapes, conformers and spins were searched with the learned potential OrbMol-v2. The lowest few of each spin were then relaxed in PBE0-D3(BJ), which also gave the harmonic vibrations. That used x2c-TZVPPall on C and H, and the energies' basis on other atoms.", "energies": "Single points on those structures, each with a search for lower electronic states, in x2c-TZVPPall (quadruple zeta from K on) with added diffuse functions, and with no counterpoise correction. Open shells are unrestricted, and so is a singlet where that lowers it. Each species has the spin that is lowest in ωB97M-V, which is the main method. ωB97M(2) is a double hybrid. Its second-order term can fail badly for a partly filled d shell, above all in the first row.", "CCSD(T)": "On restricted Hartree–Fock orbitals, in x2c-TZVPPall, plus MP2's change on going to x2c-QZVPPall with added diffuse functions. Hf to Hg instead have cc-pwCVTZ-PP and cc-pwCVQZ-PP, with core potentials. The valence is correlated, with any shells just under it, and the rest is frozen. It isn't extrapolated to a complete basis.", "thermal_terms": "An ideal gas at 1 bar, of rigid rotors with PBE0-D3(BJ)'s unscaled harmonic vibrations. The entropy of modes under about 100 cm⁻¹ is damped by Grimme's formula. Only one conformer counts, so entropies and free energies of floppy molecules are rough. All the methods share these terms, and the spin–orbit shift.", "charges_and_bond_orders": "Intrinsic charges and spin populations come from the DFT code's own form of intrinsic atomic orbitals, and bond orders are Wiberg–Mayer indices in similar orbitals.", "spin_orbit_coupling": "Only degenerate radicals' first-order lowering is counted, from their PBE0 orbitals, or for a free atom from the DFT code's built-in PBE atom."}, "check_against_measurements": "This reaction counts as unchecked, as the check had too few cases like it. On 30 measured transition metals' bond enthalpies (nearly all to F, Cl or methyl, and none of them to Zr or Hf), ωB97M-V is off by a mean of 18 kJ/mol (4.8%), and passes the marks that were set beforehand.", "check_of_the_search": "Of 139 random reactions that were searched again, with 2.5 times the effort and other random starts, 0 of 263 species and 2 of 32 saddles came out over 4 kJ/mol lower. The largest fall in a barrier was 41 kJ/mol (13%). The reaction enthalpies moved by a mean of 0.1 kJ/mol (0.04%). That leaves out 1 whose repeat hadn't ended.", "products_less_reactants": {"enthalpy_at_298_K_kJ_per_mol": {"ωB97M-V": 345.2, "PBE0-D3(BJ)": 344.7, "r²SCAN-D4": 357.3, "ωB97M(2)": 360.5, "CCSD(T)": 364.4}, "agreement": "The 5 values agree on its sign. They span 20 kJ/mol, or 6% of ωB97M-V's.", "its_parts_kJ_per_mol": {"ωB97M-V electronic energy": 358.8, "spin–orbit shift": 0.0, "PBE0-D3(BJ) zero-point energy": -19.2, "heating to 298 K": 5.5}, "PBE0-D3(BJ)_entropy_at_298_K_J_per_mol_K": 163, "ωB97M-V_Gibbs_energy_at_1_bar_kJ_per_mol": {"298 K": 297, "500 K": 264, "700 K": 232}, "D3(BJ)_dispersion's_part_of_PBE0's_value_kJ_per_mol": 7.3}, "the_broken_bond_in_PBE0-D3(BJ)": {"ligand": "NH2", "distances_Å": {"Ti–N": 1.893}, "bond_order": 1.04, "relaxed_force_constant_N_per_m": 315, "ligand's_intrinsic_charge_e": -0.36, "ligand's_Bader_charge_e": -0.55, "electronic_energy_to_part_the_unrelaxed_fragments_kJ_per_mol": 396, "their_relaxation_afterwards_kJ_per_mol": {"the rest": -35, "the ligand": -3}}, "ceilings_on_the_rate": {"method": "A rough ceiling, as no path was searched: the equilibrium constant, times the rate at which the two products would rejoin if every collision of hard spheres 5 Å across did so, and at most kT/h. A barrier to rejoining, a change of spin or the need to line up makes the real rate lower, perhaps by powers of ten. It's the forward rate alone, in the high-pressure limit, so a small molecule at a reactor's pressure can be far slower, and a surface far faster. The rates aren't checked against measurements, and an error of 10 kJ/mol changes one 8-fold at 300 °C. The methods share their entropies, whose error can be tenfold too, and isn't in the spread.", "200 °C": {"log10_of_the_rate_per_s": {"ωB97M-V": -19.6, "PBE0-D3(BJ)": -19.5, "r²SCAN-D4": -20.9, "ωB97M(2)": -21.3, "CCSD(T)": -21.7}, "spread_across_methods_in_powers_of_ten": 2.2, "in_ωB97M-V": {"set_by": "the products' parting", "ΔH_kJ_per_mol": 344, "log10_of_the_prefactor_of_exp(−ΔH/RT)_per_s": 18.4}}, "300 °C": {"log10_of_the_rate_per_s": {"ωB97M-V": -13.0, "PBE0-D3(BJ)": -13.0, "r²SCAN-D4": -14.1, "ωB97M(2)": -14.4, "CCSD(T)": -14.8}, "spread_across_methods_in_powers_of_ten": 1.8, "in_ωB97M-V": {"set_by": "the products' parting", "ΔH_kJ_per_mol": 343, "log10_of_the_prefactor_of_exp(−ΔH/RT)_per_s": 18.3}}, "400 °C": {"log10_of_the_rate_per_s": {"ωB97M-V": -8.4, "PBE0-D3(BJ)": -8.4, "r²SCAN-D4": -9.3, "ωB97M(2)": -9.6, "CCSD(T)": -9.9}, "spread_across_methods_in_powers_of_ten": 1.5, "in_ωB97M-V": {"set_by": "the products' parting", "ΔH_kJ_per_mol": 342, "log10_of_the_prefactor_of_exp(−ΔH/RT)_per_s": 18.1}}}, "species": [{"species": "Ti(NH2)4", "name": "tetraamidotitanium", "formula": "H8N4Ti", "spin": "singlet", "starts_relaxed": {"by the learned potential": 32, "by DFT, until clearly higher": 1}, "in_PBE0-D3(BJ)": {"bonds_to_the_centre": [{"ligand": "NH2", "count": 4, "distances_Å": {"Ti–N": 1.893}, "bond_order": 1.04, "relaxed_force_constant_N_per_m": 315, "ligand's_intrinsic_charge_e": -0.36}], "angles_degrees": {"N–Ti–N": [108, 110]}, "centre's_charge_e": {"intrinsic": 1.43, "Bader": 2.2}, "dipole_moment_D": 0.01, "highest_filled_level_eV": -6.88, "orbital_gap_eV": 6.18, "zero_point_energy_kJ_per_mol": 259.7, "entropy_at_298_K_J_per_mol_K": 388, "strongest_harmonic_infrared_bands_[cm⁻¹,km/mol]": [[403, 301], [428, 103], [721, 725], [1520, 167], [3571, 146]], "atoms_Å": "Ti 0.000 0.000 0.000; N 0.411 -1.035 -1.531; H 1.162 -0.806 -2.167; H 0.001 -1.919 -1.790; N 1.625 0.562 0.793; H 1.847 1.489 1.123; H 2.440 -0.031 0.862; N -1.039 1.504 -0.494; H -1.191 1.852 -1.428; H -1.603 2.025 0.162; N -1.000 -1.033 1.232; H -0.666 -1.430 2.097; H -1.996 -1.181 1.149"}}, {"species": "Ti(NH2)3", "name": "triamidotitanium", "formula": "H6N3Ti", "spin": "doublet", "⟨S²⟩_in_ωB97M-V": 0.753, "starts_relaxed": {"by the learned potential": 32, "by DFT, until clearly higher": 1}, "in_PBE0-D3(BJ)": {"bonds_to_the_centre": [{"ligand": "NH2", "count": 3, "distances_Å": {"Ti–N": 1.906}, "bond_order": 1.03, "relaxed_force_constant_N_per_m": 311, "ligand's_intrinsic_charge_e": -0.4}], "angles_degrees": {"N–Ti–N": [120]}, "centre's_charge_e": {"intrinsic": 1.21, "Bader": 1.81}, "centre's_intrinsic_spin_population": 1.09, "dipole_moment_D": 0.0, "highest_filled_level_eV": -4.88, "orbital_gap_eV": 4.13, "zero_point_energy_kJ_per_mol": 190.1, "entropy_at_298_K_J_per_mol_K": 356, "strongest_harmonic_infrared_bands_[cm⁻¹,km/mol]": [[432, 358], [716, 515], [1529, 113], [3559, 100], [3652, 50]], "atoms_Å": "Ti 0.000 0.000 0.000; N -1.189 -0.685 1.323; H -1.140 -0.503 2.316; H -1.980 -1.292 1.153; N -0.232 -0.479 -1.830; H 0.333 -0.156 -2.605; H -0.942 -1.099 -2.195; N 1.421 1.164 0.507; H 1.617 1.488 1.445; H 2.111 1.564 -0.114"}}, {"species": "NH2", "name": "aminyl radical", "formula": "H2N", "smiles": "[NH2]", "spin": "doublet", "⟨S²⟩_in_ωB97M-V": 0.753}], "run_times": ["search over shapes, conformers and spins, with the learned potential OrbMol-v2, 3 runs (3 to 13 atoms): 13 to 60 s each on 4 vCPUs (AMD EPYC).", "PBE0-D3(BJ) relaxations and vibrations, in the DFT code, 3 runs (3 to 13 atoms): 11 to 318 s each on 4 vCPUs (AMD EPYC).", "single points in four functionals, with PBE0's charges and bond orders, in the DFT code, 3 runs (3 to 13 atoms): 13 to 96 s each on 4 vCPUs (AMD EPYC).", "CCSD(T) in a triple-zeta basis, and MP2 in a quadruple-zeta one, in the DFT code (13 atoms): 79 s on 16 vCPUs (AMD EPYC).", "CCSD(T) in a triple-zeta basis, and MP2 in a quadruple-zeta one, in the DFT code (10 atoms): 270 s on 8 vCPUs (AMD EPYC).", "CCSD(T) in a triple-zeta basis, and MP2 in a quadruple-zeta one, in the DFT code (3 atoms): 6 s on 4 vCPUs (AMD EPYC).", "PBE0-D3(BJ) single points of the two unrelaxed fragments, in the DFT code (10 atoms): 14 s on 4 vCPUs (AMD EPYC)."]}